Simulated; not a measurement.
{"formula": "Ta3Ru2", "space_group": "P4/mmm", "property": "Bader charges", "method": {"name": "r²SCAN, with Bader's analysis of the density", "program": "our DFT code", "known_error": "In our tests on over 100 crystals, our DFT code's and VASP's mean charges of an element differed by 0.01 e in the median, and by about 0.3 e at most, in perchlorates, where our DFT code's match a calculation with all the electrons."}, "notes": ["Sites are numbered by element in the order of the structure's list, and are given only where an element's atoms differ by 0.05 e or more.", "A Bader charge is not an oxidation state: in a salt it's usually smaller, and in an alloy it also counts how the atoms share the space.", "Our own script averages the atoms' charges, and gives any maximum of the density on a bond between two like atoms of a non-metal or metalloid to those atoms.", "Electrons between the atoms, as in an electride, count as an atom's unless the density has a maximum there.", "The values leave out spin–orbit coupling.", "The remaining notes are on the crystal's structure and ground state.", "The magnetic orders were compared without spin–orbit coupling, which is strong on Ru, and can change which is lowest."], "caution": "The crystal's structure or ground state is in some doubt; see the notes after the results.", "structure": {"cell": {"a": 3.198, "c": 15.823}, "sites": [["Ta", "1a", 0, 0, 0], ["Ta", "1d", 0.5, 0.5, 0.5], ["Ta", "2g", 0, 0, 0.1955], ["Ta", "2g", 0, 0, 0.3957], ["Ru", "2h", 0.5, 0.5, 0.0981], ["Ru", "2h", 0.5, 0.5, 0.2916]], "relaxed_in": "r²SCAN", "starting_structure": "a calculated one from the Materials Project"}, "values": {"mean_charges_e": {"Ta": 0.81, "Ru": -1.21}, "charges_of_unlike_sites_e": {"Ta1": 1.17, "Ta2": 0.08, "Ta3": 1.23, "Ta4": 0.57}, "mean_basin_volumes_Å3": {"Ta": 14.7, "Ru": 18.4}}, "ground_state": {"method": "r²SCAN", "program": "our DFT code", "energy_above_hull_meV_per_atom": 62, "magnetic_order": "ferromagnetic", "kind_of_order_is_decided_in_this_method": false}, "notes_on_the_results": {"notes": ["The remaining notes are on the crystal's structure and ground state.", "Learned potentials relaxed some other structures of this formula and put them higher, and DFT didn't calculate them, so one may still be lower.", "The magnetic order is undecided, since the lowest states are too close to rank with confidence. DFT often gives a metal weak moments that the real one lacks, so this one's may not be real."]}, "run_times": {"this_property": ["Our DFT code, r²SCAN single point with Bader charges (10 atoms, 512 k-points, spin-polarised): 90 s on 4 vCPUs (AMD EPYC)."]}}